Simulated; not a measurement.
{"formula": "CaPt2O6", "space_group": "P-31m", "property": "magnetocrystalline anisotropy and orbital moments", "method": {"name": "r²SCAN with spin–orbit coupling, by second variation with a local stand-in for r²SCAN's exchange–correlation kernel in the spins' response", "program": "dft", "known_error": "On 20 ferromagnetic metals in our tests, given their measured structures and orders, it had the measured easy direction for 15 and the anisotropy constant within a factor of two for 10, but another order can reverse its sign."}, "notes": ["These values belong to the calculated collinear order, which may well not be the real one, and another order would have others.", "The finest k-mesh has 3,136 points, with 74 empty bands and a smearing of 0.1 eV.", "The remaining notes are on the crystal's structure and ground state.", "Without a U, r²SCAN can turn an insulating oxide or halide with moments into a metal.", "The magnetic orders were compared without spin–orbit coupling, which is strong on Pt, and can change which is lowest.", "r²SCAN can give a metal moments that are too large, or that the real one lacks, and can choose the wrong order."], "caution": "The crystal's structure or ground state is in some doubt; see the notes after the results.", "structure": {"cell": {"a": 5.222, "c": 4.921}, "sites": [["Ca", "1a", 0, 0, 0], ["Pt", "2d", "1/3", "2/3", 0.5], ["O", "6k", 0.3639, 0, 0.2847]], "relaxed_in": "r²SCAN", "starting_structure": "a calculated one from the Alexandria database"}, "values": {"anisotropy_constant_MJ_per_m3": null}, "ground_state": {"method": "r²SCAN", "program": "dft", "energy_above_hull_meV_per_atom": 80, "magnetic_order": "ferromagnetic"}, "notes_on_the_results": {"notes": ["None of the figures below is given as a value, since it is an oxide or a halide that comes out as a metal, which is often false and then spoils the anisotropy.", "Spin–orbit coupling is added to the collinear state by second variation. In r²SCAN the spin moments within atomic spheres are Pt 0.31, O 0.19 μB. The net spin moment gives μ₀M = 0.20 T.", "The easy axis comes out as c. Spins at right angles to it, along [1 −1 0], cost 2.72 meV per magnetic atom more, so K = 7.51 MJ/m³, to within about 2.27 from the k-points and their smearing.", "Orbital moments within atomic spheres, in second variation, with the spins along c and then along [1 −1 0], and positive where parallel to the atom's spin: Pt 0.104 and 0.147; O 0.017 and 0.024 μB.", "The remaining notes are on the crystal's structure and ground state.", "The Pt ions lie on a symmetry axis and, by a rough count from the net moment, may have their d level partly filled. Uniform strains that split it led to no clearly lower state, but no run started from a Jahn–Teller distortion that alternates from ion to ion. So r²SCAN could have missed a gap that needs such a distortion, or an order of the orbitals or charges.", "Spin–orbit coupling takes the ground state's density of states at the Fermi level from 0.63 to 0.79 per eV per atom. So large a change may come from a sharp peak, and is then unreliable."]}, "run_times": {"this_property": ["r²SCAN single point with force-theorem magnetic anisotropy (9 atoms, 392 k-points, spin-polarised): 56 s on 4 vCPUs (AMD EPYC).", "r²SCAN single point with force-theorem magnetic anisotropy (9 atoms, 392 k-points, 3,136-point k-mesh for the non-self-consistent bands, spin-polarised): 55 s on 16 vCPUs (AMD EPYC).", "pymatgen, Ewald sums of magnetic dipoles: 1 s on 4 vCPUs (AMD EPYC).", "Together these used 18 vCPU-minutes."]}}